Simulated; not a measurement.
{"formula": "Sc3Pt2Zn", "space_group": "P-3m1", "property": "relaxed structure and formation energy", "method": {"name": "r²SCAN", "program": "our DFT code", "known_error": "On alloys and other crystals with few anions or none in our tests, it missed measured formation enthalpies by 0.05 eV per atom and volumes by 1.5% on average. Its competing phases and elements may have used any of our builds. Put on one zero, their energies agreed within 0.13 meV per atom in nine of ten, but about one magnetic run in fifty ended in another state."}, "notes": ["A learned potential took the relaxation's first steps, and DFT finished it. No distortion of lower symmetry was looked for, except any that an order of spins or orbitals brings, so the crystal may be unstable against one.", "The values with spin–orbit coupling rest on a further run, with no atom moved. All the others leave it out. In our tests on six compounds, our DFT code and VASP differed by 0.01 eV per atom on average in the coupling's effect on the formation energy.", "The hull is built from a list of measured and predicted phases of these elements, in the same method. Most of those were relaxed by a learned potential and then loosely by DFT, which in a few left the potential's cell as it was.", "In our tests the cohesive energies of 22 transition metals missed by 0.4 eV per atom on average, and a compound carries its elements' errors in proportion.", "The states at the Fermi level are averaged over about 0.1 eV.", "A label such as Sc1 counts that element's sites, in the structure's order.", "The formation energy is relative to hcp Sc (ferromagnetic in r²SCAN, unlike the real metal; the moments lower that metal by about 40 meV per Sc atom), fcc Pt and hcp Zn."], "structure": {"cell": {"a": 4.654, "c": 11.439}, "sites": [["Sc", "2c", 0, 0, 0.2466], ["Sc", "2d", "1/3", "2/3", 0.0795], ["Sc", "2d", "1/3", "2/3", 0.5823], ["Pt", "1a", 0, 0, 0], ["Pt", "1b", 0, 0, 0.5], ["Pt", "2d", "1/3", "2/3", 0.8239], ["Zn", "2d", "1/3", "2/3", 0.3319]], "relaxed_in": "r²SCAN", "before_relaxation": {"source": "a calculated one from the Alexandria database", "space_group": "P-3m1", "cell": {"a": 4.682, "c": 11.494}, "sites": [["Sc", "2c", 0, 0, 0.2464], ["Sc", "2d", "1/3", "2/3", 0.0789], ["Sc", "2d", "1/3", "2/3", 0.5818], ["Pt", "1a", 0, 0, 0], ["Pt", "1b", 0, 0, 0.5], ["Pt", "2d", "1/3", "2/3", 0.8232], ["Zn", "2d", "1/3", "2/3", 0.331]]}}, "values": {"formation_energy_eV_per_atom": -1.034, "energy_above_hull_meV_per_atom": 8, "cohesive_energy_eV_per_atom": 5.19, "band_gap_eV": 0.0, "states_at_fermi_level_per_eV_per_atom": 0.55, "unenhanced_sommerfeld_coefficient_mJ_per_K2_per_mol_of_atoms": 1.3, "density_g_per_cm3": 9.14, "volume_Å3_per_atom": 17.88, "magnetic_order": "none", "formation_energy_with_spin_orbit_eV_per_atom": -1.022, "band_gap_with_spin_orbit_eV": 0.0, "states_at_fermi_level_with_spin_orbit_per_eV_per_atom": 0.51, "dimensions_of_bonding": 3, "is_polar": false, "nearest_neighbours_Å": {"Sc–Pt": 2.76, "Sc–Zn": 2.86}, "neighbours": {"Sc1": "5 Pt (3 at 2.81, 1 at 2.82 and 1 at 2.90 Å), 3 Zn at 2.86 Å and 6 Sc (3 at 3.30 and 3 at 3.32 Å)", "Sc2": "7 Pt (3 at 2.84, 3 at 2.91 and 1 at 2.92 Å), 1 Zn at 2.89 Å and 6 Sc (3 at 3.25 and 3 at 3.30 Å)", "Sc3": "4 Pt (1 at 2.76 and 3 at 2.85 Å), 4 Zn at 2.86 Å and 6 Sc (3 at 3.28 and 3 at 3.32 Å)", "Pt1": "8 Sc (2 at 2.82 and 6 at 2.84 Å) and 6 Pt at 3.36 Å", "Pt2": "8 Sc (6 at 2.85 and 2 at 2.90 Å) and 6 Zn at 3.30 Å", "Pt3": "8 Sc at 2.76 to 2.92 Å, 3 Zn at 3.22 Å and 3 Pt at 3.36 Å", "Zn": "8 Sc (7 at 2.86 and 1 at 2.89 Å) and 6 Pt (3 at 3.22 and 3 at 3.30 Å)"}, "lowest_mixture_of_other_formulas": [{"formula": "Sc2PtZn", "space_group": "Fm-3m", "share_of_atoms": 0.667, "formation_energy_eV_per_atom": -0.891, "structure_is_from": "the Materials Project"}, {"formula": "ScPt", "space_group": "Cmcm", "share_of_atoms": 0.333, "formation_energy_eV_per_atom": -1.32, "structure_is_from": "OQMD"}], "energy_above_that_mixture_meV_per_atom": 1}, "notes_on_the_results": {"notes": ["The crystal lies 8 meV per atom above another structure of this formula, one built by analogy with a form of Sc₃PdPt₂, in space group P-3m1 too but with its atoms arranged differently. That structure has a formation energy of −1.042 eV per atom and 18.0 Å³ per atom, and is listed with 6 atoms in its primitive cell. On its own mesh of k-points, that structure's gap is zero in r²SCAN.", "The ScPt in the mixture lies 15 meV per atom below a measured form, which is in space group Pm-3m (COD 1523662).", "The relaxed crystal is itself among the listed phases, one from Alexandria.", "No lower state came from starting with parallel spins."]}, "run_times": {"relaxation_and_ground_state": ["The learned potential PET-MAD, first guess at the structure, which DFT may not use (12 atoms): 10 s on 4 vCPUs (AMD EPYC).", "Our DFT code, r²SCAN single point, 5 runs (12 atoms): from 5 s (144 k-points, light settings) to 30 s (50 k-points, spin-polarised) on 4 vCPUs, summing to 74 s.", "Our DFT code, r²SCAN relaxation (12 atoms, 243 k-points, 5 steps): 15 s on 4 vCPUs (AMD EPYC 9R45).", "Our DFT code, r²SCAN single point with band energies (12 atoms, 243 k-points, bands at 139 k-points): 16 s on 4 vCPUs (AMD EPYC 9R45).", "Our DFT code, r²SCAN single point with density of states (12 atoms, 144 k-points, 1,152-point k-mesh for the density of states): 27 s on 4 vCPUs (Intel Xeon Platinum 8488C).", "Our DFT code, r²SCAN+SOC single point with density of states (12 atoms, 144 k-points, 1,152-point k-mesh for the density of states): 72 s on 4 vCPUs (Intel Xeon 6975P-C).", "Together these used 14 vCPU-minutes."]}}